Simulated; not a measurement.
{"formula": "Zr2Cu3AuAl2", "space_group": "P3m1", "property": "plasma frequency and Fermi velocity", "method": {"name": "r²SCAN", "program": "The DFT code and BoltzTraP2 26.3.1", "known_error": "In our tests on 28 metals, its plasma frequencies missed the measured ones by 13% in the median and were mostly too high, most of all in the magnets Fe and FeSn, at 1.7 and 2.6 times the measured."}, "notes": ["BoltzTraP2 interpolated the bands from 198 irreducible k-points. The sums over the Fermi surface are at 300 K, without spin–orbit coupling. The plasma frequency is Drude's, unscreened. All electrons are taken to have one mean free path λ, which isn't calculated. Correlations that make electrons heavier are left out."], "structure": {"cell": {"a": 4.262, "c": 8.183}, "sites": [["Zr", "1a", 0, 0, 0], ["Zr", "1b", "1/3", "2/3", 0.4822], ["Cu", "1a", 0, 0, 0.3307], ["Cu", "1a", 0, 0, 0.6468], ["Cu", "1b", "1/3", "2/3", 0.1572], ["Au", "1b", "1/3", "2/3", 0.8291], ["Al", "1c", "2/3", "1/3", 0.2468], ["Al", "1c", "2/3", "1/3", 0.7149]], "relaxed_in": "r²SCAN", "starting_structure": "a calculated one from the Open Quantum Materials Database"}, "values": {"plasma_frequency_eV": 3.39, "rms_fermi_velocity_1e5_m_per_s": 4.34, "resistivity_times_mean_free_path_1e-16_ohm_m2": 19.9, "lowest_plasma_frequency_eV": 3.04, "highest_plasma_frequency_eV": 3.55, "resistivity_times_mean_free_path_along_best_axis_1e-16_ohm_m2": 18.9, "resistivity_times_mean_free_path_along_worst_axis_1e-16_ohm_m2": 20.4}, "ground_state": {"method": "r²SCAN", "program": "dft", "energy_above_hull_meV_per_atom": 33, "magnetic_order": "none"}, "notes_on_the_results": {"notes": ["The plasma frequency is 3.55 eV in the ab plane and 3.04 along c, with a root mean square of 3.39. On their own k-mesh, these sums have 0.38 states per eV and atom at the Fermi level.", "The resistivity times λ is 20.4 × 10⁻¹⁶ Ω m² in the ab plane and 18.9 along c, with a harmonic mean of 19.9."]}, "run_times": {"this_property": ["r²SCAN single point with band energies (8 atoms, 405 k-points, bands at 84 k-points): 13 s on 4 vCPUs (AMD EPYC).", "r²SCAN single point with band energies, 2 runs (8 atoms, 405 k-points): 15 s (bands at 198 k-points) and 18 s (bands at 320 k-points) on 16 vCPUs (AMD EPYC).", "BoltzTraP2, band interpolation and Boltzmann transport, 2 runs (8 atoms, 6 bands): 5 s (84 irreducible k-points) and 5 s (198 irreducible k-points) on 4 vCPUs (AMD EPYC).", "Together these used 10 vCPU-minutes."]}}